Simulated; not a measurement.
{"formula": "Ba3BiP", "space_group": "Pnma", "property": "band gap under pressure", "method": {"name": "r²SCAN+rVV10, from cells of slightly less and more volume with the shape and atoms relaxed, at 0 K", "program": "dft", "known_error": "In our tests of r²SCAN on nine mostly stiff crystals without moments, the gap's dE/d ln V was on average 1.0 eV from the measured one and its dE/dP 7 meV per GPa, though a soft crystal's error per GPa can be many times that."}, "notes": ["The slopes leave out spin–orbit coupling, which can change them."], "caution": "Some of these results are doubtful; see the notes after them.", "values": {"gap_slope_with_pressure_meV_per_GPa": 14.2, "gap_slope_with_log_volume_eV": -0.4, "least_direct_gap_slope_with_log_volume_eV": -0.4, "hydrostatic_bulk_modulus_GPa": 28.3}, "structure": {"cell": {"a": 8.824, "b": 11.883, "c": 8.239}, "sites": [["Ba", "4c", 0.0473, 0.25, 0.1125], ["Ba", "8d", 0.1937, 0.0573, 0.6896], ["Bi", "4c", 0.427, 0.25, 0.9758], ["P", "4a", 0, 0, 0]], "relaxed_in": "r²SCAN+rVV10", "starting_structure": "a guess, made by putting other elements into another crystal's structure, and relaxing or resizing it with learned potentials"}, "ground_state": {"method": "r²SCAN+rVV10", "program": "dft", "energy_above_hull_meV_per_atom": 0, "band_gap_eV": 0.98, "band_gap_with_spin_orbit_eV": 0.91, "magnetic_order": "none"}, "notes_on_the_results": {"notes": ["With 2% less and more volume (steps of 0.02 in ln V), and the shape and atoms relaxed, the pressure changes by +0.59 and −0.55 GPa, which is a bulk modulus of 28.3 GPa. Each 1% of volume changes a by 0.21%, b by 0.33% and c by 0.46%.", "The r²SCAN+rVV10 gap changes by +7 meV when squeezed and by −9 meV when stretched, so dE/d ln V is −0.40 eV and dE/dP is 14.2 meV per GPa.", "The gap stays direct, so the least direct gap has nearly the same slope.", "A slope of under 1 eV in the volume is within the method's error, so even its sign is unsure.", "The remaining notes are on the crystal's structure and ground state.", "Learned potentials relaxed some other structures of this formula and put them higher, and DFT didn't calculate them, so one may still be lower.", "Spin–orbit coupling narrows the gap in r²SCAN+rVV10 little, if at all. In our tests on such compounds of Pb, Bi or Po, that gap was typically 20 to 30% narrower than HSE06's, which may itself be too wide."]}, "run_times": {"this_property": ["r²SCAN+rVV10 relaxation in a fixed cell, 8 runs (20 atoms, 54 k-points): from 19 s (1 step) to 43 s (4 steps) on 16 vCPUs, summing to 3.7 min.", "r²SCAN+rVV10 single point with band energies, 3 runs (20 atoms, 36 k-points, bands at 19 k-points): 11 to 17 s each on 16 vCPUs, summing to 41 s.", "Together these used 70 vCPU-minutes."]}}